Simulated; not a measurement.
{"formula": "PtCu3", "space_group": "Pm-3m", "property": "relaxed structure and ground state", "method": {"name": "optB88-vdW", "program": "VASP 6.6.1", "in_general": "The crystal is relaxed with density functional theory in VASP, a plane-wave PAW code, using optB88-vdW, a nonlocal van der Waals functional, with spin. DFT starts from a learned potential's guess (PET-MAD or PET-OMat) where that lies near the starting structure, and from the starting structure too where the guess goes far. A few collinear magnetic orders are tried wherever a moment survives, and the relaxation keeps the starting symmetry unless such an order lowers it. All this is at 0 K, for perfectly ordered crystals, without zero-point energy, spin–orbit coupling or a Hubbard U. VASP gives the energies, forces and stresses, and our own optimiser moves the atoms and the cell, with the stress corrected for the finite cutoff."}, "values": {"volume_Å3_per_atom": 12.96, "density_g_per_cm3": 12.35, "formation_energy_eV_per_atom": -0.144, "band_gap_eV": 0.0, "magnetic_order": "none"}, "structure": {"cell": {"a": 3.729}, "sites": [["Pt", "1a", 0, 0, 0], ["Cu", "3c", 0, 0.5, 0.5]], "relaxed_in": "optB88-vdW", "starting_structure": "a calculated one from the Materials Project", "before_relaxation": {"space_group": "Pm-3m", "cell": {"a": 3.683}, "sites": [["Pt", "1a", 0, 0, 0], ["Cu", "3c", 0, 0.5, 0.5]]}}, "notes_on_the_results": {"notes": ["Relaxed PtCu₃: space group Pm-3m, 4 atoms in the primitive cell, 12.96 Å³ per atom, 12.35 g/cm³", "Neighbours: Pt has 12 Cu at 2.64 Å [cuboctahedron]. Cu has 4 Pt at 2.64 Å and 8 Cu at 2.64 Å [cuboctahedron]. The shortest Pt–Pt distance is 3.73 Å.", "Formation energy: −0.144 eV per atom, from fcc Pt (space group Fm-3m) and fcc Cu (space group Fm-3m).", "Magnetism: no moments. No lower state came from starting with parallel spins.", "Band gap (optB88-vdW): none, so it is a metal. The density of states at the Fermi level, averaged over about 0.1 eV, is 0.39 per eV per atom."]}, "run_times": {"this_calculation": ["VASP, optB88-vdW single point, 3 runs (4 atoms, light settings): from 10 s (500 k-points) to 24 s (500 k-points, spin-polarised) on 16 vCPUs (Intel Xeon), summing to 46 s.", "The learned potential PET-OMat, finite-difference Hessian to precondition DFT's relaxation, 2 runs (4 atoms): 7 to 8 s each on 4 vCPUs (AMD EPYC).", "VASP, optB88-vdW relaxation, 2 runs (4 atoms, 3 steps): 35 s (500 k-points) and 1.7 min (2,000 k-points) on 16 vCPUs.", "VASP, optB88-vdW single point with band energies (4 atoms, 864 k-points, bands at 85 k-points): 25 s on 16 vCPUs (Intel Xeon).", "Together these used 57 vCPU-minutes."]}}